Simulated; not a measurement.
{"formula": "CsKNpCl6", "space_group": "P-31c", "property": "Mössbauer parameters", "of": {"nucleus": "237Np"}, "method": {"name": "r²SCAN", "program": "dft", "known_error": "In our tests its isomer shifts missed 6 measured ones by 6 mm/s on average, of a range of 92."}, "notes": ["The parameters are for atoms at rest. They are calculated with harder PAW data than usual. Velocities are for the γ ray of 59.54 keV. They are calculated without the U, on the structure and in the magnetic order that r²SCAN+U gave. The coupling is eQVzz, for the ground level's tabulated quadrupole moment Q of +3886 mb (Stone, IAEA, INDC(NDS)-0833, 2021).", "The isomer shift is against NpAl₂, from the density at the nucleus by a straight line that is fitted to the measured shifts of 6 sites. So few sites, of which only one is in a metal, make the known error itself unsure. The one of Np(VI) was missed by 16 mm/s when it was left out of the fit. We haven't compared this nucleus's calculated couplings with measured ones.", "Spin–orbit coupling is left out, which can move the gradients at and beside Np. In our tests it moved some heavy elements' by next to nothing, and Bi's in Bi₂Se₃ by over half.", "The gradients are those of the magnetic state, whose order, uneven filling of the orbitals or slight distortion can give a site a gradient or an asymmetry that the structure's symmetry forbids.", "The remaining notes are on the crystal's structure and ground state.", "The ground state's moments on neptunium are the spins alone, without the orbital moments that spin–orbit coupling brings. The real moments on neptunium, and their order, may be quite different, or they may vanish.", "With spin–orbit coupling a gap in r²SCAN+U is usually too narrow, so it needn't be nearer the real one than the gap without.", "r²SCAN+U can choose the wrong magnetic order, or give one to a crystal that really has none."], "caution": "The crystal's structure or ground state is in some doubt; see the notes after the results.", "structure": {"cell": {"a": 8.18, "c": 11.134}, "sites": [["Cs", "2c", "1/3", "2/3", 0.25], ["K", "2b", 0, 0, 0], ["Np", "2d", "2/3", "1/3", 0.25], ["Cl", "12i", 0.0802, 0.3946, 0.6157]], "relaxed_in": "r²SCAN+U (U = 1 eV on Np)", "starting_structure": "a calculated one from the Alexandria database"}, "values": {"sites": {"Np": {"isomer_shift_mm_per_s": -5, "quadrupole_coupling_mm_per_s": null}}}, "ground_state": {"method": "r²SCAN+U", "program": "dft", "energy_above_hull_meV_per_atom": 42, "magnetic_order": "ferromagnetic", "kind_of_order_is_decided_in_this_method": false}, "notes_on_the_results": {"notes": ["At Np the calculation gives a quadrupole coupling eQVzz of +4.41 mm/s, from Vzz = +2.26 along c and η = 0, with Vzz in 10²¹ V/m².", "No quadrupole coupling is given as a value, since the f shell may be partly filled, and this calculation can't be relied on for which of its orbitals are filled.", "No hyperfine field is given, since at Np it usually comes mostly from the 5f electrons' orbital moment, which needs spin–orbit coupling.", "The remaining notes are on the crystal's structure and ground state.", "The magnetic order is undecided, since the lowest states are too close to rank with confidence. The spins lie 7.3 Å or more apart and hardly couple, so they would be paramagnetic at all but the lowest temperatures.", "The gap depends on the order: in r²SCAN+U and on the same k-points, another state, with opposed spins and no net moment, has a gap that is 0.10 eV wider.", "The electrons with a U may settle in several states, and this is the lowest that a search found in this cell."]}, "run_times": {"this_property": ["r²SCAN single point (18 atoms, 18 k-points, spin-polarised): 85 s on 4 vCPUs (Intel Xeon).", "r²SCAN single point (18 atoms, 81 k-points, spin-polarised): 60 s on 16 vCPUs (Intel Xeon).", "r²SCAN single point with electric field gradients (18 atoms, 81 k-points, spin-polarised, 800 eV cutoff): 2.5 min on 16 vCPUs (Intel Xeon).", "Together these used 62 vCPU-minutes."]}}